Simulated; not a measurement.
{"formula": "CsNi(SCN)3", "space_group": "P2_1/c", "property": "a calculation that gave no result", "of": {"calculation": "magnetocrystalline anisotropy", "settings": {"functional": "r2SCAN", "self-consistent": false}}, "method": {"name": "magnetocrystalline anisotropy, for the crystal as relaxed in r²SCAN", "program": "dft"}, "notes": ["The remaining notes are on the crystal's structure and ground state.", "r²SCAN can choose the wrong magnetic order, or give one to a crystal that really has none."], "caution": "The crystal's structure or ground state is in some doubt; see the notes after the results.", "structure": {"cell": {"a": 5.548, "b": 13.429, "c": 13.211, "beta": 108.23}, "sites": [["Cs", "4e", 0.0643, 0.2237, 0.2158], ["Ni", "2a", 0, 0, 0], ["Ni", "2d", 0.5, 0, 0.5], ["C", "4e", 0.0324, 0.594, 0.0707], ["C", "4e", 0.3171, 0.5479, 0.7363], ["C", "4e", 0.4795, 0.6164, 0.4928], ["N", "4e", 0.164, 0.0602, 0.4315], ["N", "4e", 0.1944, 0.5086, 0.6582], ["N", "4e", 0.2725, 0.5859, 0.4736], ["S", "4e", 0.2317, 0.1587, 0.981], ["S", "4e", 0.3029, 0.6429, 0.0731], ["S", "4e", 0.4864, 0.6066, 0.8435]], "relaxed_in": "r²SCAN", "starting_structure": "a measured one from the Crystallography Open Database"}, "ground_state": {"method": "r²SCAN", "program": "dft", "energy_above_hull_meV_per_atom": 197, "magnetic_order": "antiferromagnetic", "kind_of_order_is_decided_in_this_method": false}, "notes_on_the_results": {"notes": ["The anisotropy is not settled, since the spins' response to spin–orbit coupling comes out unstable. An unstable response may be the method's fault, or the calculated collinear order may be no minimum.", "The remaining notes are on the crystal's structure and ground state.", "The magnetic order is undecided, since the lowest states are too close to rank with confidence.", "The gap depends on the order: in r²SCAN and on the same k-points, another state, with a net moment of 2.0 μB per formula unit, has a gap that is 0.10 eV narrower.", "Without a U, the gap in r²SCAN of a compound with moments on an open d shell can be several times too narrow."]}, "run_times": {"this_calculation": ["r²SCAN single point with force-theorem magnetic anisotropy, stopped by an error, 3 runs (44 atoms, 12 k-points, spin-polarised): 2.5 to 4.1 min each on 16 vCPUs (AMD EPYC), summing to 9.4 min."]}}